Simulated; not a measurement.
{"formula": "TiCo2Ni", "space_group": "P4/mmm", "property": "magnetic moments under pressure", "method": {"name": "r²SCAN, from cells of slightly less and more volume with the shape and atoms relaxed, at 0 K", "program": "dft", "known_error": "In our tests of r²SCAN on three strongly magnetic metals, the net moment's fall with pressure was within 12% of the measured one in two of them, but three times too small in YFe₂, and in 29 crystals whose d ln m/d ln V was 1 or more, another meta-GGA found no magnetic order in half, and typically differed by a factor of two in the rest."}, "notes": ["The remaining notes are on the crystal's structure and ground state.", "r²SCAN puts the magnetic metals Cr, Fe and Co too low in energy beside many of their compounds, so one that has been made can seem unstable, most of all where that element is among its competing phases.", "r²SCAN can give a metal moments that are too large, or that the real one lacks, and can choose the wrong order."], "structure": {"cell": {"a": 3.539, "c": 3.692}, "sites": [["Ti", "1a", 0, 0, 0], ["Co", "2e", 0, 0.5, 0.5], ["Ni", "1c", 0.5, 0.5, 0]], "relaxed_in": "r²SCAN", "starting_structure": "a calculated one from the Alexandria database"}, "values": {"log_moment_slope_with_log_volume": 1.38, "hydrostatic_bulk_modulus_GPa": 187}, "ground_state": {"method": "r²SCAN", "program": "dft", "energy_above_hull_meV_per_atom": 20, "magnetic_order": "ferrimagnetic"}, "notes_on_the_results": {"notes": ["With 2% less and more volume (steps of 0.02 in ln V), and the shape and atoms relaxed, in the same magnetic order, the pressure changes by +3.94 and −3.56 GPa, which is a bulk modulus of 187 GPa. Each 1% of volume changes a by 0.25% and c by 0.50%.", "The integral of the spin density's size, which is 0.97 μB per atom, changes by −2.72% when squeezed and by +2.80% when stretched, so d ln m/d ln V is 1.38. The net moment changes by −0.008 and +0.010 μB per formula unit."]}, "run_times": {"this_property": ["r²SCAN relaxation in a fixed cell, 5 runs (4 atoms, 4,394 k-points, spin-polarised, 1 step): 7 to 16 s each on 16 vCPUs, summing to 51 s."]}}